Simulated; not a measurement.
{"formula": "FeCu", "space_group": "Cmme", "property": "plasma frequency and Fermi velocity", "method": {"name": "r²SCAN", "program": "The DFT code and BoltzTraP2 26.3.1", "known_error": "In our tests on 28 metals, its plasma frequencies missed the measured ones by 13% in the median and were mostly too high, most of all in the magnets Fe and FeSn, at 1.7 and 2.6 times the measured."}, "notes": ["BoltzTraP2 interpolated the bands from 2775 irreducible k-points. The sums over the Fermi surface are at 300 K, without spin–orbit coupling. The plasma frequency is Drude's, unscreened. All electrons are taken to have one mean free path λ, which isn't calculated. Correlations that make electrons heavier are left out.", "These are the figures of the magnetic order that is given, and can change much with that order.", "The remaining notes are on the crystal's structure and ground state.", "r²SCAN puts the magnetic metals Cr, Fe and Co too low in energy beside many of their compounds, so one that has been made can seem unstable, most of all where that element is among its competing phases.", "r²SCAN can give a metal moments that are too large, or that the real one lacks, and can choose the wrong order."], "structure": {"cell": {"a": 3.242, "b": 3.749, "c": 7.723}, "sites": [["Fe", "4g", 0, 0.25, 0.1257], ["Cu", "4g", 0, 0.25, 0.6225]], "relaxed_in": "r²SCAN", "starting_structure": "a calculated one from the Alexandria database"}, "values": {"plasma_frequency_eV": 4.85, "rms_fermi_velocity_1e5_m_per_s": 4.75, "resistivity_times_mean_free_path_1e-16_ohm_m2": 10.8, "lowest_plasma_frequency_eV": 2.86, "highest_plasma_frequency_eV": 5.82, "resistivity_times_mean_free_path_along_best_axis_1e-16_ohm_m2": 7.55, "resistivity_times_mean_free_path_along_worst_axis_1e-16_ohm_m2": 33.0}, "ground_state": {"method": "r²SCAN", "program": "dft", "energy_above_hull_meV_per_atom": 65, "magnetic_order": "antiferromagnetic"}, "notes_on_the_results": {"notes": ["The plasma frequency is 5.82 eV along b, 5.34 along a and 2.86 along c, with a root mean square of 4.85. On their own k-mesh, these sums have 0.47 states per eV and atom at the Fermi level.", "The resistivity times λ is 7.55 × 10⁻¹⁶ Ω m² along b, 8.72 along a and 33.0 along c, with a harmonic mean of 10.8."]}, "run_times": {"this_property": ["r²SCAN single point with band energies, 14 runs (8 atoms, 2,304 k-points, spin-polarised): from 15 s (bands at 170 k-points) to 74 s (bands at 463 k-points) on 16 vCPUs, summing to 7.5 min.", "BoltzTraP2, band interpolation and Boltzmann transport, 4 runs (8 atoms, 16 bands): from 9 s (170 irreducible k-points) to 76 s (2,775 irreducible k-points) on 4 vCPUs (AMD EPYC), summing to 1.9 min.", "Together these used 2.1 vCPU-hours."]}}